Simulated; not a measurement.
{"formula": "InGeWO6", "space_group": "P4_2nm", "property": "magnetic ordering temperature, exchange couplings and magnons", "method": {"name": "r²SCAN+U (U = 3 eV on W) fit to collinear orders' energies, with a classical Monte Carlo", "program": "The DFT code and UppASD 6.0.2", "known_error": "On oxides and fluorides with a U it was mostly too low, and came within a quarter of the measured ordering temperature for 7 of 9 in our first test but only 1 of 11 in a second, where it gave 0.1 to 2 times the measured one, and it was far too high for a ferromagnetic iodide."}, "notes": ["The couplings are from the energies of collinear orders, with the relaxed crystal held. 12 runs were made, in cells of up to 36 atoms. The k-meshes have 24 to 75 points.", "The magnons are from linear spin-wave theory without anisotropy.", "The Curie–Weiss temperature is much rougher than an ordering temperature, and can have the wrong sign where couplings compete.", "A coupling's neighbours are the number of such pairs that an atom of its first site has, on average.", "With the same couplings, quantum spins S would have mean-field and Curie–Weiss temperatures (S + 1)/S times as large as these classical ones.", "With a U the couplings and magnons may still be too strong. Classical spins order too low, which can hide that in the temperature.", "The values leave out spin–orbit coupling.", "The remaining notes are on the crystal's structure and ground state.", "The gap in r²SCAN+U may be too narrow, but a U on Mo or W can also open a gap in a crystal that is really a metal.", "The magnetic orders were compared without spin–orbit coupling, which is strong on W, and can change which is lowest.", "r²SCAN+U can choose the wrong magnetic order, or give one to a crystal that really has none.", "A U can give moments to a compound with one d electron that really has none, as it does the metal SrVO₃, and VO₂, whose ions really pair."], "values": {"neel_temperature_K": 23, "mean_field_temperature_K": 31, "curie_weiss_temperature_K": -34, "model_keeps_the_order": true, "magnon_bandwidth_meV": 17, "fastest_magnon_speed_km_per_s": 12, "slowest_magnon_speed_km_per_s": 5.3, "mean_spins_with_what_they_induce_μB": {"W": 1.0}, "chief_couplings": [{"pair": "W–W", "distance_Å": 5.71, "neighbours": 4, "spins": "opposed", "J_meV": -1.2}, {"pair": "W–W", "distance_Å": 5.71, "neighbours": 4, "spins": "opposed", "J_meV": -0.92}, {"pair": "W–W", "distance_Å": 6.52, "neighbours": 2, "spins": "parallel", "J_meV": -0.22}]}, "structure": {"cell": {"a": 4.609, "c": 9.372}, "sites": [["In", "2a", 0, 0, 0], ["Ge", "2a", 0, 0, 0.3343], ["W", "2a", 0, 0, 0.6657], ["O", "4c", 0.1799, 0.1799, 0.4962], ["O", "4c", 0.2047, 0.2047, 0.1841], ["O", "4c", 0.2117, 0.2117, 0.825]], "relaxed_in": "r²SCAN+U (U = 3 eV on W)", "starting_structure": "a calculated one from the Alexandria database"}, "ground_state": {"method": "r²SCAN+U", "program": "dft", "energy_above_hull_meV_per_atom": 35, "magnetic_order": "antiferromagnetic"}, "notes_on_the_results": {"notes": ["They are fitted to E = −Σ J e·e over pairs of unit vectors, so a positive J favours parallel spins. There are 4 couplings, out to 6.5 Å, which take in those of longer bonds. Of the couplings, 1 is too small to tell from none, and taken as none. The fit has no separate term for one bond within that reach, at 6.52 Å, so its coupling is either missing or taken in by others. The fit misses the energies by 0.06 meV per spin, where those energies span 8.5 meV per spin.", "All of one atom's couplings add up to: W +8.03 meV. In such a sum each counts as positive where it favours this order. In the model, parallel spins lie 8.5 meV per spin above this order, with the structure held.", "In the model this order is stable against every small turn, so no spiral, canting or other order lies lower."]}, "run_times": {"this_property": ["r²SCAN+U single point, 8 runs (spin-polarised): from 24 s (18 atoms, 75 k-points) to 62 s (36 atoms, 36 k-points) on 4 vCPUs (AMD EPYC), summing to 6.3 min.", "r²SCAN+U single point, 4 runs (36 atoms, spin-polarised): from 16 s (24 k-points) to 22 s (36 k-points) on 16 vCPUs (AMD EPYC), summing to 77 s.", "UppASD, classical Heisenberg Monte Carlo temperature scan with the model's ground state and spin waves (2 spins and 10 couplings per cell, supercells of some thousands of spins): 22 s on 16 vCPUs (Intel Xeon).", "Together these used 52 vCPU-minutes."]}}